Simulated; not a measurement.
{"formula": "ScCoSn", "space_group": "P4/nmm", "property": "Mössbauer parameters", "of": {"nucleus": "119Sn"}, "method": {"name": "r²SCAN", "program": "dft", "known_error": "In our tests its isomer shifts missed 27 measured ones by 0.12 mm/s on average, and its splittings were typically a quarter off, and too large for tin(II)."}, "notes": ["The parameters are for atoms at rest. Velocities are for the γ ray of 23.87 keV. The splitting has the sign of eQVzz, for the excited level's tabulated quadrupole moment Q of −132 mb (Stone, IAEA, INDC(NDS)-0833, 2021).", "The hyperfine field rests on the calculated magnetic order, leaves out its orbital and dipolar parts, and isn't given as a value. At Sb in Pd₂MnSb it was 15% too large (Phys. Rev. C 13, OSTI 7362589).", "The isomer shift is against CaSnO₃ or SnO₂, from the density at the nucleus by a straight line that is fitted to the measured shifts of 27 sites. How well it ranks similar crystals hasn't been tested.", "Spin–orbit coupling is left out, which can move the gradients at and beside Sn. In our tests it moved some heavy elements' by next to nothing, and Bi's in Bi₂Se₃ by over half.", "The gradients are those of the magnetic state, whose order, uneven filling of the orbitals or slight distortion can give a site a gradient or an asymmetry that the structure's symmetry forbids.", "The remaining notes are on the crystal's structure and ground state.", "r²SCAN puts the magnetic metals Cr, Fe and Co too low in energy beside many of their compounds, so one that has been made can seem unstable, most of all where that element is among its competing phases.", "r²SCAN can give a metal moments that are too large, or that the real one lacks, and can choose the wrong order."], "caution": "The crystal's structure or ground state is in some doubt; see the notes after the results.", "structure": {"origin_choice": 2, "cell": {"a": 4.263, "c": 6.36}, "sites": [["Sc", "2c", 0.25, 0.25, 0.2721], ["Co", "2a", 0.75, 0.25, 0], ["Sn", "2c", 0.25, 0.25, 0.7575]], "relaxed_in": "r²SCAN", "starting_structure": "a calculated one from the Alexandria database"}, "values": {"sites": {"Sn": {"isomer_shift_mm_per_s": 1.68, "quadrupole_splitting_mm_per_s": 0.07, "Vzz_1e21_V_per_m2": -0.77, "asymmetry": 0.56, "Vzz_axis": "along c", "contact_hyperfine_field_T": null}}}, "ground_state": {"method": "r²SCAN", "program": "dft", "energy_above_hull_meV_per_atom": 15, "magnetic_order": "antiferromagnetic"}, "notes_on_the_results": {"notes": ["At Sn the calculation gives a contact hyperfine field of zero.", "By Löwdin's projections, Sn's valence shell holds 1.45 s and 3.41 p electrons, of which the p orbital along the axis of Vzz holds 1.17 electrons, and the two across it 1.12 each on average. These counts move charge from anions to cations, so they compare only between sites with like neighbours, and to about 0.03 electron. In our tests an imbalance of under 0.2 electron followed the gradient poorly. In a few test crystals an s electron was worth about +3.6 mm/s of shift, and a p electron −0.4.", "The remaining notes are on the crystal's structure and ground state.", "In its magnetic order, a distortion strains the crystal by up to 0.9%, which is averaged out in the structure that is given."]}, "run_times": {"this_property": ["r²SCAN single point with electric field gradients, 2 runs (12 atoms, spin-polarised): 44 s (432 k-points) and 1.7 min (864 k-points) on 16 vCPUs (Intel Xeon).", "r²SCAN single point (12 atoms, 432 k-points, spin-polarised): 74 s on 16 vCPUs (Intel Xeon).", "Together these used 58 vCPU-minutes."]}}